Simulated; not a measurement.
{"formula": "MnInIBr4", "space_group": "C2/m", "property": "magnetic ground state among collinear orders", "method": {"name": "r²SCAN+U+rVV10 (U = 1.7 eV on Mn)", "program": "dft", "known_error": "On oxides and halides with a U in our tests, it told rightly whether a magnet has a net moment or is an antiferromagnet in 158 of 184, missed measured ordered moments by 0.3 μB on average, and gave an order to 10 of 11 that really have none. Its competing phases and elements may have used any of our builds. Put on one zero, their energies agreed within 0.13 meV per atom in nine of ten, but about one magnetic run in fifty ended in another state."}, "notes": ["The moments are spins alone, and a site's is that within a sphere whose radius is about 0.4 of its atom's shortest bond.", "The values with spin–orbit coupling rest on a further run, with no atom moved and the spins started along c. All the others leave it out.", "In our tests on five chlorides and bromides, the gap in r²SCAN with a U was up to 1.5 eV too narrow."], "caution": "Some of these results are doubtful; see the notes after them.", "structure": {"cell": {"a": 12.89, "b": 7.711, "c": 11.076, "beta": 113.23}, "sites": [["Mn", "4i", 0.0089, 0, 0.1643], ["In", "4i", 0.3911, 0, 0.6674], ["I", "4i", 0.1735, 0, 0.071], ["Br", "4i", 0.2644, 0, 0.4303], ["Br", "4i", 0.3194, 0, 0.8428], ["Br", "8j", 0.0321, 0.246, 0.7034]], "relaxed_in": "r²SCAN+U+rVV10 (U = 1.7 eV on Mn)", "starting_structure": "a calculated one from the Alexandria database"}, "values": {"magnetic_order": "antiferromagnetic", "kind_of_order_is_decided_in_this_method": true, "net_moment_μB_per_formula_unit": 0.0, "site_moments_μB": {"Mn": [4.46, -4.46]}, "with_spin_orbit": {"sizes_of_spin_moments_μB": {"Mn": 4.46}}, "without_it_on_the_same_k_points": {"sizes_of_spin_moments_μB": {"Mn": 4.46}}, "list_of_orders": [{"order": "the ground state's order (spins opposed in all of the Mn–Mn pairs at 3.55 Å, all at 7.31 Å and all at 7.53 Å)", "energy_meV_per_magnetic_atom": -22}, {"order": "spins opposed in all of the Mn–Mn pairs at 3.55 Å, half at 7.31 Å and all at 7.53 Å", "energy_meV_per_magnetic_atom": -21}, {"order": "spins opposed in all of the Mn–Mn pairs at 3.55 Å, none at 7.31 Å and none at 7.53 Å", "energy_meV_per_magnetic_atom": -21}, {"order": "spins opposed in all of the Mn–Mn pairs at 3.55 Å, all at 7.31 Å and none at 7.53 Å", "energy_meV_per_magnetic_atom": -21}, {"order": "parallel spins", "energy_meV_per_magnetic_atom": 0}]}, "ground_state": {"method": "r²SCAN+U+rVV10", "program": "dft", "energy_above_hull_meV_per_atom": 120}, "notes_on_the_results": {"notes": ["By their coarse meshes of k-points, the list's energies can be several meV off.", "The crystal's relaxation moved far from the starting structure.", "Spins are opposed in all of the Mn–Mn pairs at 3.55 Å. The spins form alternating (001) layers, 3.3 to 6.8 Å apart.", "This is the lowest state found from 24 collinear starts. The list's distances and energies, per Mn, are from rougher runs with fewer k-points, on one structure close to the final one. With the two compared states relaxed and with the full k-points, this state lies 12.7 meV per Mn below parallel spins. The list leaves out further states, from −1.3 up."]}}